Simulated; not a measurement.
{"formula": "FeSc2PuO8", "space_group": "Cmmm", "property": "magnetic ordering temperature, exchange couplings and magnons", "method": {"name": "r²SCAN+U (U = 2.5 eV on Fe and 1 eV on Pu) fit to collinear orders' energies, with a classical Monte Carlo", "program": "The DFT code and UppASD 6.0.2", "known_error": "On oxides and fluorides with a U it was mostly too low, and came within a quarter of the measured ordering temperature for 7 of 9 in our first test but only 1 of 11 in a second, where it gave 0.1 to 2 times the measured one, and it was far too high for a ferromagnetic iodide."}, "notes": ["These values belong to the calculated collinear order, which may well not be the real one, and another order would have others.", "The couplings are from the energies of collinear orders, with the relaxed crystal held. 20 runs were made, in cells of up to 24 atoms. The k-meshes have 32 to 72 points.", "The Curie–Weiss temperature is much rougher than an ordering temperature, and can have the wrong sign where couplings compete.", "With a U the couplings and magnons may still be too strong. Classical spins order too low, which can hide that in the temperature.", "The remaining notes are on the crystal's structure and ground state.", "In our tests on oxides, the gap in r²SCAN with a U missed measured ones by 0.5 eV on average, and was about as often too wide as too narrow.", "With spin–orbit coupling a gap in r²SCAN+U is usually too narrow, so it needn't be nearer the real one than the gap without.", "r²SCAN+U can choose the wrong magnetic order, or give one to a crystal that really has none."], "caution": "Some of these results are doubtful; see the notes after them.", "values": {"neel_temperature_K": null}, "structure": {"cell": {"a": 6.587, "b": 6.871, "c": 6.424}, "sites": [["Fe", "2a", 0, 0, 0], ["Sc", "4l", 0, 0.5, 0.2327], ["Pu", "2d", 0, 0, 0.5], ["O", "4g", 0.2944, 0, 0], ["O", "4h", 0.2989, 0, 0.5], ["O", "8n", 0, 0.1888, 0.2587]], "relaxed_in": "r²SCAN+U (U = 2.5 eV on Fe and 1 eV on Pu)", "starting_structure": "a calculated one from the Alexandria database"}, "ground_state": {"method": "r²SCAN+U", "program": "dft", "energy_above_hull_meV_per_atom": 134, "magnetic_order": "antiferromagnetic"}, "notes_on_the_results": {"notes": ["Because of the f moments of Pu, none of the figures below is given as a value.", "They are fitted to E = −Σ J e·e over pairs of unit vectors, so a positive J favours parallel spins. There are 9 couplings, out to 7.3 Å, which take in those of longer bonds. Of the couplings, 3 are too small to tell from none, and taken as none. The fit has no separate term for 2 bonds within that reach, the shortest at 6.87 Å, so their couplings are either missing or taken in by others. The fit misses the energies by 0.17 meV per spin, where those energies span 27 meV per spin. The spins are Fe 4.5 and Pu 1.5 μB, as their shares of the net moment when all are parallel. Spin–orbit coupling is left out, and the functional describes the f moments of Pu badly, so what follows may be far from the truth.", "The chief couplings in meV, each with the first atom's number of such neighbours and how their spins lie: Fe–Pu +11.4 (2 at 3.21 Å, parallel), +0.17 (8 at 5.74 Å, half opposed), +0.40 (4 at 7.33 Å, opposed); Fe–Fe +1.5 (2 at 6.42 Å, parallel), −1.9 (2 at 6.59 Å, opposed); Pu–Pu −1.3 (2 at 6.59 Å, opposed).", "All of one atom's couplings add up to: Fe +28.0, Pu +23.9 meV. In such a sum each counts as positive where it favours this order. In the model, parallel spins lie 0.95 meV per spin above this order, with the structure held.", "Cooled in UppASD, the model ends in a spiral or canted state, 0.07 meV per spin below this order. That gain is 0.5% of the cooled state's energy. In that state the Fe–Pu pairs at 5.74 Å that are opposed in this order have a mean cosine of +0.17, and the Fe–Pu pairs at 5.74 Å that are parallel in this order have a mean cosine of +0.22. The gain is under twice what the fit misses its own energies by, so it doesn't show which state is really lower.", "In a classical Monte Carlo (UppASD) the cooled state orders at 29 K, against 101 K in mean field. That state isn't the collinear order that was calculated, but is nearly level with it and has no net moment either. In one direction its order has next to no stiffness, since its layers or chains are hardly coupled or since couplings cancel, and a lone layer or chain of such spins never quite orders. So the Monte Carlo's figure is only an estimate: the temperature at which the order spreads across the finite sample that was simulated, or across one of its layers. Whether and where the real crystal orders would depend on its anisotropy and on quantum fluctuations, which are left out. The Curie–Weiss temperature is +56 K for these classical spins.", "With the same couplings, quantum spins that all had one S would have mean-field and Curie–Weiss temperatures (S + 1)/S times as large as these classical ones. But the model's moments differ in size, and if the real spins do too, no such factor holds.", "The remaining notes are on the crystal's structure and ground state.", "The ground state's moments on plutonium are the spins alone, without the orbital moments that spin–orbit coupling brings. The real moments on plutonium, and their order, may be quite different, or they may vanish."]}, "run_times": {"this_property": ["r²SCAN+U single point, 20 runs (spin-polarised): from 27 s to 2.7 min (both of those: 24 atoms, 36 k-points) on 4 vCPUs, summing to 27 min.", "UppASD, classical Heisenberg Monte Carlo temperature scan with the model's ground state (4 spins and 34 couplings per cell, supercells of some thousands of spins): 30 s on 16 vCPUs (AMD EPYC).", "Together these used 1.9 vCPU-hours."]}}